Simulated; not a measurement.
{"formula": "CaMg6MnO8", "space_group": "P4/mmm", "property": "magnetic ground state among collinear orders", "method": {"name": "r²SCAN+U (U = 1.7 eV on Mn)", "program": "dft", "known_error": "On oxides and halides with a U in our tests, it told rightly whether a magnet has a net moment or is an antiferromagnet in 158 of 184, missed measured ordered moments by 0.3 μB on average, and gave an order to 10 of 11 that really have none. Its competing phases and elements may have used any of our builds. Put on one zero, their energies agreed within 0.13 meV per atom in nine of ten, but about one magnetic run in fifty ended in another state."}, "notes": ["The moments are spins alone, and a site's is that within a sphere whose radius is about 0.4 of its atom's shortest bond.", "A label such as O3 counts that element's sites, in the structure's order.", "In our tests on oxides of divalent Mn or Ni, the gap in r²SCAN with a U was mostly too narrow, by up to 1.8 eV."], "caution": "Some of these results are doubtful; see the notes after them.", "values": {"magnetic_order": "antiferromagnetic", "kind_of_order_is_decided_in_this_method": true, "net_moment_μB_per_formula_unit": 0.0, "site_moments_μB": {"Mn": [4.11, -4.11], "O3": [0.04, -0.04]}, "list_of_orders": [{"order": "the ground state's order (spins opposed in all of the Mn–Mn pairs at 4.35 Å and none at 8.64 Å)", "energy_meV_per_magnetic_atom": -52}, {"order": "spins opposed in all of the Mn–Mn pairs at 4.35 Å and all at 8.64 Å", "energy_meV_per_magnetic_atom": -52}, {"order": "spins opposed in half of the Mn–Mn pairs at 4.35 Å and all at 8.64 Å", "energy_meV_per_magnetic_atom": -28}, {"order": "spins opposed in half of the Mn–Mn pairs at 4.35 Å and none at 8.64 Å", "energy_meV_per_magnetic_atom": -28}, {"order": "parallel spins", "energy_meV_per_magnetic_atom": 0}]}, "structure": {"cell": {"a": 4.354, "c": 8.642}, "sites": [["Ca", "1a", 0, 0, 0], ["Mg", "1c", 0.5, 0.5, 0], ["Mg", "1d", 0.5, 0.5, 0.5], ["Mg", "4i", 0, 0.5, 0.2548], ["Mn", "1b", 0, 0, 0.5], ["O", "2e", 0, 0.5, 0.5], ["O", "2f", 0, 0.5, 0], ["O", "2g", 0, 0, 0.2577], ["O", "2h", 0.5, 0.5, 0.2512]], "relaxed_in": "r²SCAN+U (U = 1.7 eV on Mn)", "starting_structure": "a calculated one from the Materials Project"}, "ground_state": {"method": "r²SCAN+U", "program": "dft", "energy_above_hull_meV_per_atom": 94}, "notes_on_the_results": {"notes": ["By their coarse meshes of k-points, the list's energies can be several meV off.", "Another structure of this formula, one from the Materials Project in space group P4/mmm too but with its atoms arranged differently, lies 19 meV per atom below the crystal.", "Spins are opposed in all of the Mn–Mn pairs at 4.35 Å and in none at 6.16 Å. The spins form alternating (110) layers, 3.1 Å apart. The pairs that O bridges at over 140° are Mn–O–Mn at 4.35 Å (180°), all opposed.", "This is the lowest state found from six collinear starts. The list's distances and energies, per Mn, are from rougher runs with fewer k-points, on the structure relaxed from parallel spins. With the full k-points, and relaxed only where that promised a gain, this state lies 52 meV per Mn below parallel spins. Relaxing this order promised next to no gain, so its structure is the one to which the parallel start relaxed. The list leaves out further states, from −0.3 up."]}}